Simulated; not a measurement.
{"subject": "A step of wet etching: the Si–Si bond of SiH(GeH₃)(SiH₃)–SiH₃, attacked in water by H₂O₂, as an oxidant, with 3 further water molecules", "context": "The cluster is a free molecule that stands for one site of SiGe, with no lattice to hold it. The etchant is met in peroxide baths. Clusters and etchants are crossed systematically, so this needn't be a workable etch, and one step's rate isn't a film's etch rate.", "cluster_smiles": "[SiH3][SiH:1]([GeH3])[SiH3:2]", "etchant_smiles": "[OH:3][OH:4]", "numbered_atoms": "1 is the centre, 2 leaves it, and 3 or an atom like it attacks, and parts from 4. Protons on N, O, S and halogens are free to move, so the names are of the starting forms.", "total_charge": 0, "method": {"search": "A learned potential (OrbMol-v2), with a correction for the solvent that we fitted to DFT, searched at random for the complexes, intermediates and saddles, with protons passing directly or by way of the other molecules. It kept only paths on which the named etchant breaks the named bond, though a water may bind the centre too, and which leave the cluster's other bonds whole. So an attack by another of the molecules, on another bond or on a capping group may be faster. Most of that search ran on a quicker network that we taught to copy the potential, which then refined the lowest. All structures are closed shells, so no path by way of radicals, or of the solid's own electrons and holes, was searched.", "structures_and_vibrations": "B3LYP-D4 in PySCF, in a C-PCM continuum of water with SMD's radii (but at least 2 Å for metals), then converged the lowest candidates, followed each saddle downhill to both its ends by relaxations in short steps, and gave the vibrations, by differences of its forces. Its basis is def2-SVP on H to F, and def2-TZVP on heavier atoms without the main groups' f functions, with diffuse functions on N, chalcogens and halogens. Every structure, vibration and energy here is from DFT or beyond. ", "energies": "Final energies are single points by PySCF, in the def2-TZVPD basis with density fitting, in SMD's continuum of water at 25 °C, with SMD18's radii for Br and I and at least 2 Å for each metal. Elements past Kr have def2's scalar-relativistic core potentials, and there is no other relativity, no spin–orbit coupling and no counterpoise correction. The second continuum is C-PCM, with 1.2 times the van der Waals radii (1.32 Å for H, and at least 2.4 Å for metals) and no surface tensions. The values in a vacuum are on the same structures. There most ions with two or more negative charges don't bind their last electrons, which only the basis holds in. CCSD(T) is a composite estimate of its basis limit in a vacuum, with ωB97M-V's solvation energy added: Hartree–Fock in quadruple zeta, MP2's correlation extrapolated from triple and quadruple zeta (both by PySCF), and Psi4's DLPNO-CCSD(T) less its local MP2 in triple zeta, with its normal cut-offs, but for a tight one on pairs and looser ones on triples. The bases are jun-cc-pV(n+d)Z for H, B to F and Al to Cl, cc-pwCVnZ for the d block, and aug-cc-pwCVnZ less its highest diffuse shell for the heavier p block, with core potentials from Cu on. The d block's outer cores and the heavier p block's d shells are correlated, and other cores are frozen. On 14 small reactions of ours, the local approximation was 0.014 eV (0.6% of their mean size) from canonical CCSD(T) on average, and at most 0.04 eV (3%), and bound every complex a little too weakly.", "charges_and_bond_orders": "Charges, Wiberg's bond orders (both in intrinsic atomic orbitals) and frontier levels are ωB97M-V's in SMD. Atoms are numbered by their lines in that point's own structure, and angles are in degrees.", "free_energies": "A free energy adds to each method's energy the zero-point and thermal terms of a rigid rotor and harmonic oscillator, with Grimme's free-rotor entropy for soft modes, at 1 mol/L. Each state is the lowest arrangement that was found for it, with no symmetry number or entropy of conformers, so values are for one bond. Changes of conformer and of hydrogen bonds, the moves of protons away from an intermediate's centre or within the reactants' and products' complexes, and a metal's uptake of water are all taken to be fast.", "barriers_and_rates": "The barrier is the largest rise in free energy along the path, from the separate reactants, their complex, or any intermediate that is reached before that rise's top. B3LYP-D4, with estimated thermal terms, judges which minima off the path are so reached. But where such a minimum seemed deep enough to raise the barrier, and its way in lay within about 30 kJ/mol of that top, ωB97M-V at 25 °C settles it for all methods. Every method's barrier is along the path that is lowest by ωB97M-V, which needn't be its own lowest. Rates are Eyring's, with no tunnelling or recrossing. The continuum is that of pure water at 25 °C at every temperature, which is a rough stand-in for a hot or concentrated bath, and its own entropy is counted in the energy. Bringing molecules together costs a gas's entropy here, so a barrier from the separate reactants probably grows too fast with temperature, by roughly 15 kJ/mol in 100 K, and these rates give no reliable activation energy."}, "known_errors": "These calculations missed their check against measurements, in every method. On 31 measured rates of molecules in water, ωB97M-V's barriers are 13 kJ/mol (17%) off on average, which is over a hundredfold in rate. It orders 49 of 53 clearly different pairs of molecules' rates rightly, but its differences are about as far off as the measured ones are large. Against 19 etch rates of Si, Ge and their compounds, each taken as one site's barrier, it's 27 kJ/mol (30%) off, and orders only 16 of 21 clear pairs rightly, so it doesn't predict selectivities. Its 22 activation energies are 30 kJ/mol (51%) too low on average. No molecule tested an oxidation, fluoride's attack on Si, or any bond of Si or Ge but Si–O, and nothing tested HfO₂, ZrO₂, a low-k film or any III–V compound but AlN. For Si–Si and Si–H bonds, ωB97M-V's barriers are 4 kJ/mol (5%) off on average against five etch rates of silicon, in baths with no oxidant. In our oxidations by peroxides, ωB97M-V is on average 14 kJ/mol (about 12% of the barrier) above CCSD(T) at 100 highest saddles whose O–O is over 1.7 Å, by up to 49, but on average level with it at 292 shorter ones. So a barrier with a long O–O is probably too high, and its choice between two mechanisms with unlike O–O lengths is unreliable. The products' complex is the lowest oxidised form that was found, which may lie further steps beyond the last saddle. In our own tests, three new searches in place of the one, with an earlier and less thorough way of following them up, moved 102 barriers by 4 kJ/mol (6%) on average, 13 of them by over 10, and by at most 26. Converging and vibrating the structures again in a triple-zeta basis on every atom moved 21 smaller cases' barriers by 1.2 kJ/mol (1.4%) on average, and by at most 4. The forces leave out the grid's response. Adding it, on a finer grid, moved 34 structures' free energies by 0.3 kJ/mol on average (0.4% of a typical barrier), and by at most 3.", "separate_reactants": {"about": "The zero of every level is the cluster alone at 1 mol/L, and the etchant together with its waters at 1 mol/L, each in the continuum.", "cluster": {"centre": "Si2", "centre's_charge": 0.04, "centre's_neighbours": [{"atoms": "Si2–Si3", "group": "SiH₃, which leaves", "length_ang": 2.345, "bond_order": 1.0, "charge": 0.41}, {"atoms": "Si2–Si1", "group": "SiH₃", "length_ang": 2.345, "bond_order": 1.0, "charge": 0.41, "angle_from_the_leaving_atom": 110}, {"atoms": "Si2–Ge4", "group": "GeH₃", "length_ang": 2.394, "bond_order": 0.99, "charge": 0.25, "angle_from_the_leaving_atom": 110}, {"atoms": "Si2–H8", "group": "H", "length_ang": 1.491, "bond_order": 0.96, "charge": -0.1, "angle_from_the_leaving_atom": 109}], "highest_filled_eV": -9.611, "lowest_empty_eV": 1.115}, "etchant_with_its_waters": {"molecules": "H₂O₂ + 3 H₂O", "highest_filled_eV": -10.452}}, "mechanism": "oxidation in several steps", "lowest_path_found": [{"point": "the reactants' complex", "molecules": "GeSi₃H₁₀ + H₂O₂ + 3 H₂O", "free_energy_at_25_C_kJ_per_mol": {"ωB97M-V": 27.8, "PBE0-D3(BJ)": 27.1, "r²SCAN-D4": 27.8, "LC-ωPBE-D3(BJ)": 27.2, "ωB97M-V in C-PCM": 40.1}, "energy_without_thermal_terms_by_ωB97M-V_kJ_per_mol": -24.0, "centre": "Si2", "centre's_charge": 0.04, "centre's_neighbours": [{"atoms": "Si2–Si4", "group": "SiH₃, which leaves", "length_ang": 2.345, "bond_order": 1.0, "charge": 0.41}, {"atoms": "Si2–Si1", "group": "SiH₃", "length_ang": 2.344, "bond_order": 1.0, "charge": 0.41, "angle_from_the_leaving_atom": 110}, {"atoms": "Si2–Ge3", "group": "GeH₃", "length_ang": 2.395, "bond_order": 0.99, "charge": 0.24, "angle_from_the_leaving_atom": 109}, {"atoms": "Si2–H13", "group": "H", "length_ang": 1.487, "bond_order": 0.96, "charge": -0.1, "angle_from_the_leaving_atom": 109}], "imaginary_modes_counted_as_real_per_cm": ["11i"]}, {"point": "saddle 1", "what": "Between the two ends of its descents, Si4–O6 forms, H23 moves from O6 to O7 and H24 moves from O7 to O8.", "unstable_mode_per_cm": "215i", "that_mode_mostly_changes": ["O7–H24", "O8–H24"], "free_energy_at_25_C_kJ_per_mol": {"ωB97M-V": 107.4, "PBE0-D3(BJ)": 100.6, "r²SCAN-D4": 89.1, "LC-ωPBE-D3(BJ)": 108.7, "ωB97M-V in C-PCM": 117.1}, "energy_without_thermal_terms_by_ωB97M-V_kJ_per_mol": 53.0, "centre": "Si2", "centre's_charge": 0.04, "centre's_neighbours": [{"atoms": "Si2–Si4", "group": "SiH₃(O), which leaves", "length_ang": 2.357, "bond_order": 0.96, "charge": 0.51}, {"atoms": "Si2–Si1", "group": "SiH₃", "length_ang": 2.346, "bond_order": 1.01, "charge": 0.4, "angle_from_the_leaving_atom": 110}, {"atoms": "Si2–Ge3", "group": "GeH₃", "length_ang": 2.393, "bond_order": 0.99, "charge": 0.23, "angle_from_the_leaving_atom": 117}, {"atoms": "Si2–H13", "group": "H", "length_ang": 1.495, "bond_order": 0.95, "charge": -0.11, "angle_from_the_leaving_atom": 110}], "other_changing_bonds": [{"atoms": "Si4–O6", "length_ang": 2.081, "bond_order": 0.25}, {"atoms": "O6–H23", "length_ang": 1.549, "bond_order": 0.18}, {"atoms": "O7–H23", "length_ang": 1.028, "bond_order": 0.66}, {"atoms": "O7–H24", "length_ang": 1.319, "bond_order": 0.33}, {"atoms": "O8–H24", "length_ang": 1.123, "bond_order": 0.51}]}, {"point": "intermediate 1", "what": "an intermediate with the bond whole", "molecules": "GeSi₃H₁₁O₂⁻ + H₃O⁺ + 2 H₂O", "free_energy_at_25_C_kJ_per_mol": {"ωB97M-V": 106.7, "PBE0-D3(BJ)": 99.5, "r²SCAN-D4": 88.7, "LC-ωPBE-D3(BJ)": 108.4, "ωB97M-V in C-PCM": 116.8}, "energy_without_thermal_terms_by_ωB97M-V_kJ_per_mol": 50.3, "centre": "Si2", "centre's_charge": 0.02, "centre's_neighbours": [{"atoms": "Si2–Si4", "group": "SiH₃(O), which leaves", "length_ang": 2.361, "bond_order": 0.94, "charge": 0.51}, {"atoms": "Si2–Si1", "group": "SiH₃", "length_ang": 2.343, "bond_order": 1.0, "charge": 0.4, "angle_from_the_leaving_atom": 109}, {"atoms": "Si2–Ge3", "group": "GeH₃", "length_ang": 2.394, "bond_order": 0.99, "charge": 0.24, "angle_from_the_leaving_atom": 107}, {"atoms": "Si2–H13", "group": "H", "length_ang": 1.49, "bond_order": 0.95, "charge": -0.11, "angle_from_the_leaving_atom": 117}]}, {"point": "saddle 2", "what": "Between the two ends of its descents, Si2–O6 forms, Si2–Si4 breaks, O5–O6 breaks and H24 moves from O8 to O5.", "unstable_mode_per_cm": "507i", "that_mode_mostly_changes": ["O5–O6", "Si2–O6", "O5–H24"], "free_energy_at_25_C_kJ_per_mol": {"ωB97M-V": 134.2, "PBE0-D3(BJ)": 119.9, "r²SCAN-D4": 88.5, "LC-ωPBE-D3(BJ)": 153.5, "ωB97M-V in C-PCM": 144.7}, "energy_without_thermal_terms_by_ωB97M-V_kJ_per_mol": 75.3, "centre": "Si2", "centre's_charge": 0.04, "centre's_neighbours": [{"atoms": "Si2–Si4", "group": "SiH₃(O), which leaves", "length_ang": 2.451, "bond_order": 0.74, "charge": 0.64}, {"atoms": "Si2–Si1", "group": "SiH₃", "length_ang": 2.341, "bond_order": 0.99, "charge": 0.39, "angle_from_the_leaving_atom": 124}, {"atoms": "Si2–Ge3", "group": "GeH₃", "length_ang": 2.396, "bond_order": 0.99, "charge": 0.23, "angle_from_the_leaving_atom": 106}, {"atoms": "Si2–O6", "group": "O(O)(Si)", "length_ang": 2.567, "bond_order": 0.15, "charge": -0.57, "hydrogen_bonds_accepted": 1, "angle_from_the_leaving_atom": 43}, {"atoms": "Si2–H13", "group": "H", "length_ang": 1.497, "bond_order": 0.94, "charge": -0.11, "angle_from_the_leaving_atom": 104}], "other_changing_bonds": [{"atoms": "Si4–O6", "length_ang": 1.828, "bond_order": 0.44}, {"atoms": "O5–O6", "length_ang": 1.622, "bond_order": 0.8}, {"atoms": "O5–H24", "length_ang": 1.422, "bond_order": 0.25}, {"atoms": "O8–H24", "length_ang": 1.068, "bond_order": 0.58}]}, {"point": "the products' complex", "molecules": "GeSi₃H₁₀O + 4 H₂O", "free_energy_at_25_C_kJ_per_mol": {"ωB97M-V": -450.0, "PBE0-D3(BJ)": -426.0, "r²SCAN-D4": -437.9, "LC-ωPBE-D3(BJ)": -440.2, "ωB97M-V in C-PCM": -442.9}, "energy_without_thermal_terms_by_ωB97M-V_kJ_per_mol": -512.6, "centre": "Si2", "centre's_charge": 0.69, "centre's_neighbours": [{"atoms": "Si2–Si4", "group": "SiH₃(O), which leaves", "length_ang": 3.118, "bond_order": 0, "charge": 1.01}, {"atoms": "Si2–Si1", "group": "SiH₃", "length_ang": 2.352, "bond_order": 0.97, "charge": 0.37}, {"atoms": "Si2–Ge3", "group": "GeH₃", "length_ang": 2.401, "bond_order": 0.95, "charge": 0.19}, {"atoms": "Si2–O5", "group": "O(Si)", "length_ang": 1.672, "bond_order": 0.7, "charge": -0.99, "hydrogen_bonds_accepted": 1}, {"atoms": "Si2–H13", "group": "H", "length_ang": 1.485, "bond_order": 0.93, "charge": -0.13}]}], "barrier": {"at_25_C_kJ_per_mol": {"ωB97M-V": 134.2, "PBE0-D3(BJ)": 119.9, "r²SCAN-D4": 89.1, "LC-ωPBE-D3(BJ)": 153.5, "ωB97M-V in C-PCM": 144.7}, "range_over_the_methods_kJ_per_mol": 64.4, "that_range_as_percent_of_ωB97M-V's_barrier": 48, "by_ωB97M-V_it_runs": "from the separate reactants to saddle 2", "its_parts_by_ωB97M-V_kJ_per_mol": {"energy_in_a_vacuum": 65.2, "the_continuum": 10.1, "zero_point_energy": 0.8, "thermal_enthalpy": -4.2, "minus_T_times_entropy": 62.2}, "the_same_rise_by_the_structures'_B3LYP-D4_kJ_per_mol": 132.9}, "rates": [{"celsius": 25, "barrier_by_ωB97M-V_kJ_per_mol": 134.2, "log10_of_the_rate_per_second_with_1_mol_per_L_of_etchant": {"ωB97M-V": -10.7, "PBE0-D3(BJ)": -8.2, "r²SCAN-D4": -2.8, "LC-ωPBE-D3(BJ)": -14.1, "ωB97M-V in C-PCM": -12.6}, "log10_of_the_dilute_rate_constant_from_the_separate_reactants_by_ωB97M-V_L_per_mol_s": -10.7}, {"celsius": 80, "barrier_by_ωB97M-V_kJ_per_mol": 145.9, "log10_of_the_rate_per_second_with_1_mol_per_L_of_etchant": {"ωB97M-V": -8.7, "PBE0-D3(BJ)": -6.6, "r²SCAN-D4": -2.0, "LC-ωPBE-D3(BJ)": -11.6, "ωB97M-V in C-PCM": -10.3}}], "another_path": {"mechanism": "oxidation in one step", "points": ["the reactants' complex", {"point": "saddle 3", "what": "Between the two ends of its descents, Si2–O6 forms, Si4–O6 forms, Si2–Si4 breaks, O5–O6 breaks, H21 moves from O6 to O9, H22 moves from O8 to O7, H23 moves from O7 to O5 and H26 moves from O9 to O8.", "unstable_mode_per_cm": "526i", "that_mode_mostly_changes": ["O5–O6", "Si2–O6"], "free_energy_at_25_C_kJ_per_mol": {"ωB97M-V": 142.2, "PBE0-D3(BJ)": 124.5, "r²SCAN-D4": 89.2, "LC-ωPBE-D3(BJ)": 164.3, "ωB97M-V in C-PCM": 152.8}, "energy_without_thermal_terms_by_ωB97M-V_kJ_per_mol": 83.2, "centre": "Si2", "centre's_charge": 0.04, "centre's_neighbours": [{"atoms": "Si2–Si4", "group": "SiH₃(O), which leaves", "length_ang": 2.472, "bond_order": 0.69, "charge": 0.67}, {"atoms": "Si2–Si1", "group": "SiH₃", "length_ang": 2.34, "bond_order": 0.99, "charge": 0.4, "angle_from_the_leaving_atom": 126}, {"atoms": "Si2–Ge3", "group": "GeH₃", "length_ang": 2.396, "bond_order": 0.99, "charge": 0.22, "angle_from_the_leaving_atom": 105}, {"atoms": "Si2–O6", "group": "O(O)(Si)", "length_ang": 2.536, "bond_order": 0.18, "charge": -0.58, "hydrogen_bonds_accepted": 1, "angle_from_the_leaving_atom": 42}, {"atoms": "Si2–H13", "group": "H", "length_ang": 1.497, "bond_order": 0.94, "charge": -0.11, "angle_from_the_leaving_atom": 103}], "other_changing_bonds": [{"atoms": "O5–O6", "length_ang": 1.657, "bond_order": 0.77}, {"atoms": "O7–H22", "length_ang": 1.414, "bond_order": 0.26}, {"atoms": "O8–H22", "length_ang": 1.071, "bond_order": 0.57}, {"atoms": "O8–H26", "length_ang": 1.055, "bond_order": 0.6}, {"atoms": "O9–H26", "length_ang": 1.454, "bond_order": 0.23}]}, "the products' complex"], "barrier_at_25_C_kJ_per_mol": {"ωB97M-V": 142.2, "PBE0-D3(BJ)": 124.5, "r²SCAN-D4": 89.2, "LC-ωPBE-D3(BJ)": 164.3, "ωB97M-V in C-PCM": 152.8}}, "net_reaction": {"about": "That bond's reaction with the neutral reagent, between separate molecules in the continuum with no explicit water, each at 1 mol/L but for water, which is pure. The path's own products may differ from these, as by taking up water. Against eight measured equilibria, ωB97M-V's net reactions are 28 kJ/mol (109%) too favourable for the four in which HF replaces a borate's OH, and 6 (47%) off on average for the rest.", "smiles": "OO + [SiH3][SiH]([SiH3])[GeH3] >> O + [SiH3]O[SiH]([SiH3])[GeH3]", "free_energy_at_25_C_kJ_per_mol": {"ωB97M-V": -479.7, "PBE0-D3(BJ)": -453.1, "r²SCAN-D4": -466.4, "LC-ωPBE-D3(BJ)": -468.8, "CCSD(T)": -487.8, "ωB97M-V in C-PCM": -481.7}, "energy_without_thermal_terms_by_ωB97M-V_kJ_per_mol": -494.3}, "other_saddles_or_held_points": {"about": "These are the structures' own B3LYP-D4 energies, with no thermal terms, above the reactants' complex. None is on the paths above.", "list": [{"between": ["the reactants' complex", "an adduct"], "is_a_saddle": true, "energy_kJ_per_mol": 80.1, "changing_bonds_ang": ["Si–O 1.97", "O–H 1.57", "O–H 1.18", "O–H 1.24", "O–H 1.02"]}, {"between": ["the products' complex", "an adduct"], "is_a_saddle": true, "energy_kJ_per_mol": 101.8, "changing_bonds_ang": ["Si–Si 2.44", "Si–O 2.55", "O–O 1.65", "O–H 1.46", "O–H 1.05"]}]}, "starts_in_the_search": 7513, "series": ["SiH–SiH₃, with SiH₃ or GeH₃ on the centre, in which what changes is the number of GeH₃ groups on the centre", "SiH(GeH₃)(SiH₃)–SiH₃ with each etchant"], "structures_ang": {"the separate cluster": ["Si 1.627 1.515 -0.111", "Si -0.474 0.474 -0.096", "Si -0.843 -0.536 1.988", "Ge -0.568 -1.183 -1.822", "H 1.716 2.557 0.947", "H 2.687 0.503 0.139", "H 1.893 2.158 -1.426", "H -1.531 1.496 -0.341", "H -0.797 0.468 3.085", "H -2.167 -1.211 2.024", "H 0.210 -1.555 2.241", "H 0.528 -2.243 -1.591", "H -0.344 -0.548 -3.210", "H -1.937 -1.895 -1.826"], "the reactants' complex": ["Si -0.360 0.206 -2.771", "Si -0.989 0.857 -0.609", "Ge -2.462 -0.777 0.337", "Si -2.087 2.927 -0.689", "O 3.742 -0.681 -0.111", "O 2.676 -0.693 -1.086", "O 2.603 0.736 1.883", "O 1.058 -2.459 0.141", "O 0.653 -1.131 2.551", "H -1.559 0.213 -3.651", "H 0.644 1.140 -3.346", "H 0.210 -1.166 -2.775", "H 0.218 0.982 0.250", "H -3.903 -0.558 -0.170", "H -2.471 -0.671 1.878", "H -2.035 -2.211 -0.043", "H -1.203 3.986 -1.246", "H -3.292 2.822 -1.554", "H -2.524 3.351 0.668", "H 3.365 -0.111 0.616", "H 1.873 0.137 2.163", "H 2.047 -1.369 -0.705", "H 2.157 1.522 1.533", "H 0.195 -2.565 -0.287", "H 0.860 -2.031 1.006", "H -0.259 -0.816 2.663", "H 0.843 -1.643 3.354"], "saddle 1": ["Si -0.785 1.845 -3.345", "Si 0.129 -0.127 -2.462", "Ge 2.275 0.425 -1.557", "Si -1.424 -1.152 -1.015", "O -0.738 1.296 0.539", "O -0.594 -0.148 0.607", "O -1.717 -0.614 2.872", "O 0.391 -0.920 4.053", "O 1.661 -0.797 1.864", "H -2.167 1.618 -3.852", "H 0.024 2.381 -4.476", "H -0.857 2.904 -2.303", "H 0.387 -1.019 -3.632", "H 3.032 -0.825 -1.057", "H 2.157 1.401 -0.363", "H 3.171 1.114 -2.613", "H -2.652 -0.371 -0.690", "H -2.055 -2.014 -2.128", "H -1.013 -2.282 -0.127", "H 0.179 1.599 0.417", "H 0.877 -0.524 1.300", "H -2.233 -1.436 2.833", "H -1.342 -0.459 1.928", "H -0.623 -0.791 3.587", "H 0.563 -0.163 4.640", "H 1.026 -0.839 3.236", "H 2.325 -0.101 1.744"], "intermediate 1": ["Si 3.160 0.751 -1.665", "Si 1.397 0.141 -0.247", "Ge 2.334 -0.425 1.882", "Si 0.344 -1.796 -1.091", "O -2.572 -1.641 -0.850", "O -1.395 -0.833 -0.559", "O -1.725 -0.245 1.987", "O -2.239 2.117 1.403", "O -2.178 1.628 -1.042", "H 4.161 -0.346 -1.753", "H 2.680 1.036 -3.046", "H 3.866 1.968 -1.175", "H 0.544 1.343 -0.025", "H 3.181 -1.714 1.789", "H 1.219 -0.686 2.924", "H 3.242 0.688 2.452", "H -0.246 -1.835 -2.463", "H -0.104 -2.869 -0.156", "H 1.696 -2.446 -1.462", "H -2.575 -1.671 -1.824", "H -1.868 0.670 -0.955", "H -2.021 1.135 1.757", "H -1.557 -0.560 1.042", "H -3.128 2.363 1.714", "H -0.886 -0.362 2.463", "H -2.275 1.999 0.347", "H -3.057 1.591 -1.450"], "saddle 2": ["Si -1.283 1.722 0.901", "Si -1.527 -0.575 1.275", "Ge -0.170 -1.164 3.160", "Si -1.105 -2.300 -0.414", "O 0.197 -0.715 -2.537", "O -0.448 -0.717 -1.049", "O 2.116 -0.319 -0.037", "O 0.630 1.724 -2.774", "O 2.435 2.113 -1.084", "H 0.154 2.086 0.791", "H -1.954 2.141 -0.361", "H -1.863 2.546 2.002", "H -2.948 -0.816 1.680", "H 1.296 -0.732 2.925", "H -0.162 -2.690 3.406", "H -0.637 -0.486 4.470", "H 0.191 -3.040 -0.500", "H -1.817 -3.285 0.535", "H -1.972 -2.542 -1.612", "H -0.588 -0.950 -3.065", "H 2.082 -0.382 0.931", "H 1.191 -0.487 -0.336", "H 2.389 1.242 -0.594", "H 0.417 0.681 -2.695", "H -0.175 2.211 -2.520", "H 1.378 1.948 -2.061", "H 2.171 2.787 -0.437"], "the products' complex": ["Si 1.613 2.955 1.981", "Si 0.445 1.667 0.396", "Ge 1.884 1.088 -1.436", "Si 0.394 -1.001 2.009", "O -0.155 0.280 1.110", "O -2.757 -0.314 -0.034", "O -1.669 -0.104 -2.567", "O -2.076 -2.989 -0.190", "O -0.051 -2.235 -1.895", "H 2.852 2.253 2.409", "H 0.781 3.224 3.184", "H 1.994 4.250 1.357", "H -0.739 2.417 -0.095", "H 3.058 2.085 -1.531", "H 2.470 -0.321 -1.205", "H 1.144 1.089 -2.789", "H -0.789 -1.684 2.573", "H 1.160 -1.930 1.146", "H 1.268 -0.496 3.095", "H -1.998 -0.021 0.504", "H -2.451 -0.148 -0.959", "H -1.136 0.694 -2.703", "H -1.010 -0.821 -2.396", "H -2.404 -2.068 -0.039", "H -1.884 -3.341 0.692", "H 0.731 -1.945 -1.400", "H -0.677 -2.583 -1.215"], "saddle 3": ["Si 0.636 2.321 -0.211", "Si 1.943 0.439 -0.690", "Ge 3.104 -0.185 1.310", "Si 1.122 -1.683 -1.658", "O -1.793 -1.322 -1.399", "O -0.286 -0.697 -1.111", "O -3.257 0.715 -0.557", "O -2.608 0.632 1.836", "O -0.789 -1.063 1.544", "H 1.461 3.519 0.120", "H -0.227 2.686 -1.367", "H -0.252 2.064 0.954", "H 2.988 0.868 -1.672", "H 3.934 -1.474 1.112", "H 2.099 -0.465 2.454", "H 4.068 0.913 1.817", "H 0.651 -1.830 -3.072", "H 0.807 -2.896 -0.842", "H 2.606 -2.002 -1.906", "H -1.772 -1.313 -2.372", "H -0.540 -0.941 0.589", "H -2.941 0.718 0.822", "H -2.740 -0.063 -0.934", "H -2.228 1.490 2.095", "H -4.194 0.512 -0.704", "H -1.813 -0.062 1.791", "H 0.019 -0.883 2.051"]}, "run_times": ["search by a learned potential (OrbMol-v2) plus a model of solvation (27 atoms): 832 s on 32 vCPUs (Intel Xeon).", "convergence of saddles, with the descents to their ends, by B3LYP-D4 in C-PCM water, in PySCF, 5 runs (27 atoms): 367 to 921 s each on 8 vCPUs (AMD EPYC, Intel Xeon).", "relaxation of the lowest candidates by B3LYP-D4 in C-PCM water, in PySCF, 3 runs (27 atoms): 492 to 533 s each on 8 vCPUs (AMD EPYC, Intel Xeon).", "vibrations by B3LYP-D4 in C-PCM water, in PySCF, 8 runs (14 to 27 atoms): 124 to 1,533 s each on 16 vCPUs (AMD EPYC, Intel Xeon).", "def2-TZVPD single points in PySCF, in four functionals in SMD water, and in ωB97M-V also in C-PCM and a vacuum, 12 runs (3 to 27 atoms): 18 to 1,253 s each on 4 vCPUs (AMD EPYC, Intel Xeon).", "search by a learned potential (OrbMol-v2) plus a model of solvation, 3 runs (13 to 15 atoms): 94 to 148 s each on 16 vCPUs (AMD EPYC).", "relaxation of the lowest candidates by B3LYP-D4 in C-PCM water, in PySCF, 5 runs (3 to 15 atoms): 17 to 164 s each on 4 vCPUs (AMD EPYC).", "vibrations by B3LYP-D4 in C-PCM water, in PySCF, 3 runs (3 to 13 atoms): 7 to 184 s each on 4 vCPUs (AMD EPYC, Intel Xeon).", "search by a learned potential (OrbMol-v2) plus a model of solvation, 2 runs (3 to 4 atoms): 10 to 60 s each on 4 vCPUs (AMD EPYC)."]}